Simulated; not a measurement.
{"formula": "KVCl4", "space_group": "I-4", "property": "relaxed structure and formation energy", "method": {"name": "r²SCAN+U+rVV10 (U = 1 eV on V)", "program": "dft", "known_error": "On oxides and halides with a U in our tests, it missed measured formation enthalpies by 0.03 eV per atom and volumes by 2% on average."}, "notes": ["A learned potential took the relaxation's first steps, and DFT finished it. No distortion of lower symmetry was looked for, except any that an order of spins or orbitals brings, so the crystal may be unstable against one.", "The hull is built from a list of measured and predicted phases of these elements, in the same method. Most of those were relaxed by a learned potential and then loosely by DFT, which in a few left the potential's cell as it was.", "The energies of the metals with a U, and of O₂, F₂ and Cl₂, each have a shift that is fitted to measured formation enthalpies.", "The formation energy is relative to bcc K, V's fitted energy and Cl₂'s fitted energy.", "Our list of phases has no other structure of this formula, so none was compared.", "In our tests on five chlorides and bromides, the gap in r²SCAN with a U was up to 1.5 eV too narrow.", "r²SCAN+U+rVV10 can choose the wrong magnetic order, or give one to a crystal that really has none."], "caution": "Some of these results are doubtful; see the notes after them.", "structure": {"cell": {"a": 7.886, "c": 5.351}, "sites": [["K", "2a", 0, 0, 0], ["V", "2c", 0, 0.5, 0.25], ["Cl", "8g", 0.1222, 0.3006, 0.4845]], "relaxed_in": "r²SCAN+U+rVV10 (U = 1 eV on V)", "before_relaxation": {"source": "a calculated one from the Alexandria database", "space_group": "I-4", "cell": {"a": 8.011, "c": 6.383}, "sites": [["K", "2a", 0, 0, 0], ["V", "2c", 0, 0.5, 0.25], ["Cl", "8g", 0.1431, 0.3187, 0.4466]]}}, "values": {"formation_energy_eV_per_atom": -1.672, "energy_above_hull_meV_per_atom": 100, "band_gap_eV": 2.17, "gap_is_direct": false, "least_direct_gap_eV": 2.27, "density_g_per_cm3": 2.31, "volume_Å3_per_atom": 27.73, "magnetic_order": "ferromagnetic", "kind_of_order_is_decided_in_this_method": false, "net_moment_μB_per_formula_unit": 2.0, "dimensions_of_bonding": 3, "is_polar": false, "nearest_neighbours_Å": {"V–Cl": 2.23, "K–Cl": 3.37}, "neighbours": {"K": "12 Cl (4 at 3.37, 4 at 3.64 and 4 at 3.76 Å) [KCl₁₂ cuboctahedron]", "V": "4 Cl at 2.23 Å [VCl₄ tetrahedron]", "Cl": "1 V at 2.23 Å and 3 K (1 at 3.37, 1 at 3.64 and 1 at 3.76 Å)"}, "lowest_mixture_of_other_formulas": [{"formula": "K3VCl6", "space_group": "P2_1/c", "share_of_atoms": 0.556, "formation_energy_eV_per_atom": -1.991, "structure_is_by_analogy": true}, {"formula": "VCl3", "space_group": "P-1", "share_of_atoms": 0.444, "formation_energy_eV_per_atom": -1.498, "structure_is_from": "the Materials Project"}], "energy_above_that_mixture_meV_per_atom": 100}, "notes_on_the_results": {"notes": ["The lowest orders that were compared lie within 1 meV per magnetic atom of each other, so in this method the crystal would order only below about 10 K, if at all, unless other pairs of spins couple more strongly.", "The magnetic order is undecided, since the lowest states are too close to rank with confidence.", "The gap depends on the order: in r²SCAN+U+rVV10 and on the same k-points, another state, with opposed spins and no net moment, has a gap that is 0.10 eV wider.", "Occupations of the d shells' natural orbitals, out of 1 for each spin, with U = 1 eV on V: V, majority 0.99 × 2, 0.24, 0.23 × 2 and minority 0.19, 0.18 × 2, 0.09 × 2.", "The electrons with a U may settle in several states, and this is the lowest that a search found in this cell.", "The band gap is indirect, from a point near k = (0, 0, 0.27) to the zone-boundary point k = (0.5, 0.5, 0). Both edges of the gap belong to the majority spin. The least direct gap within one spin lies at the zone-boundary point k = (0.5, 0.5, 0.5). Here k is in the reciprocal axes of the conventional cell."]}, "run_times": {"relaxation_and_ground_state": ["The learned potential PET-OMat, first guess at the structure, which DFT may not use (6 atoms): 8 s on 4 vCPUs (AMD EPYC).", "r²SCAN+U+rVV10 single point, 12 runs: from 7 s (6 atoms, 32 k-points, spin-polarised, light settings) to 42 s (6 atoms, 256 k-points, spin-polarised) on 4 vCPUs (AMD EPYC), summing to 3.4 min.", "r²SCAN+U+rVV10 single point, 5 runs (12 atoms, spin-polarised): from 10 s (48 k-points, light settings) to 41 s (96 k-points, light settings) on 16 vCPUs, summing to 1.9 min.", "r²SCAN+U+rVV10 search for the lowest filling of the orbitals, 2 runs (6 atoms, 3×3×3 k-mesh, spin-polarised, light settings): 7 to 11 s each on 4 vCPUs (AMD EPYC).", "r²SCAN+U+rVV10 relaxation, 2 runs (6 atoms, spin-polarised): 45 s (48 k-points, 2 steps) and 1.7 min (45 k-points, 9 steps) on 4 vCPUs (AMD EPYC).", "r²SCAN+U+rVV10 single point with band energies, 2 runs (6 atoms, 256 k-points, spin-polarised): 16 s (bands at 63 k-points) and 22 s (bands at 25 k-points) on 16 vCPUs (AMD EPYC).", "r²SCAN+U+rVV10 single point with band energies (6 atoms, 256 k-points, bands at 15 k-points, spin-polarised): 37 s on 4 vCPUs (AMD EPYC).", "Together these used 68 vCPU-minutes."]}}